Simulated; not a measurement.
{"formula": "Ba3AuO", "space_group": "C2/m", "property": "relaxed structure and formation energy", "method": {"name": "r²SCAN+rVV10", "program": "dft"}, "notes": ["A learned potential took the relaxation's first steps, and DFT finished it. No distortion of lower symmetry was looked for, except any that an order of spins or orbitals brings, so the crystal may be unstable against one.", "The values with spin–orbit coupling rest on a further run, with no atom moved. All the others leave it out.", "The hull is built from a list of measured and predicted phases of these elements, in the same method. Most of those were relaxed by a learned potential and then loosely by DFT, which in a few left the potential's cell as it was.", "In our tests the cohesive energies of 22 transition metals missed by 0.4 eV per atom on average, and a compound carries its elements' errors in proportion.", "The states at the Fermi level are averaged over about 0.1 eV.", "A label such as Ba1 counts that element's sites, in the structure's order.", "The formation energy is relative to bcc Ba, fcc Au and O₂ molecules.", "Our list of phases has no other structure of this formula, so none was compared."], "structure": {"cell": {"a": 14.302, "b": 10.666, "c": 4.648, "beta": 90.86}, "sites": [["Ba", "4i", 0.1081, 0, 0.7873], ["Ba", "8j", 0.1192, 0.3118, 0.2208], ["Au", "4i", 0.2775, 0, 0.2583], ["O", "4g", 0, 0.1642, 0]], "relaxed_in": "r²SCAN+rVV10", "before_relaxation": {"source": "a calculated one from the Alexandria database", "space_group": "C2/m", "cell": {"a": 14.487, "b": 10.89, "c": 4.815, "beta": 90.85}, "sites": [["Ba", "4i", 0.1076, 0, 0.792], ["Ba", "8j", 0.1205, 0.3094, 0.2194], ["Au", "4i", 0.2781, 0, 0.259], ["O", "4g", 0, 0.1652, 0]]}}, "values": {"formation_energy_eV_per_atom": -1.337, "energy_above_hull_meV_per_atom": 111, "cohesive_energy_eV_per_atom": 4.0, "band_gap_eV": 0.0, "states_at_fermi_level_per_eV_per_atom": 0.69, "unenhanced_sommerfeld_coefficient_mJ_per_K2_per_mol_of_atoms": 1.64, "density_g_per_cm3": 5.86, "volume_Å3_per_atom": 35.45, "magnetic_order": "none", "formation_energy_with_spin_orbit_eV_per_atom": -1.337, "band_gap_with_spin_orbit_eV": 0.0, "states_at_fermi_level_with_spin_orbit_per_eV_per_atom": 0.72, "dimensions_of_bonding": 3, "is_polar": false, "nearest_neighbours_Å": {"Ba–O": 2.53, "Ba–Au": 3.24}, "neighbours": {"Ba1": "2 O at 2.55 Å (87° apart) and 2 Au at 3.24 and 3.48 Å", "Ba2": "1 O at 2.53 Å, 3 Au (1 at 3.36, 1 at 3.46 and 1 at 4.03 Å) and 3 Ba (1 at 3.89, 1 at 3.95 and 1 at 4.01 Å)", "Au": "8 Ba (6 at 3.24 to 3.48 and 2 at 4.03 Å)", "O": "4 Ba (2 at 2.53 and 2 at 2.55 Å)"}, "shortest_distances_of_other_pairs_Å": {"Ba–Ba": 3.69}, "lowest_mixture_of_other_formulas": [{"formula": "BaO", "space_group": "Fm-3m", "share_of_atoms": 0.4, "formation_energy_eV_per_atom": -2.831, "structure_is_from": "the Materials Project"}, {"formula": "Ba3Au2", "space_group": "R-3", "share_of_atoms": 0.333, "formation_energy_eV_per_atom": -0.629, "structure_is_from": "the Materials Project"}, {"formula": "Ba3Au", "space_group": "P6_322", "share_of_atoms": 0.267, "formation_energy_eV_per_atom": -0.397, "structure_is_from": "our own calculations"}], "energy_above_that_mixture_meV_per_atom": 111}, "notes_on_the_results": {"notes": ["No moments survive from a start with parallel spins."], "on_the_method": {"known_error": "On compounds with a large volume per atom in our tests, it missed measured formation enthalpies by 0.06 eV per atom and volumes by 1.7% on average. Its competing phases and elements may have used any of our builds. Put on one zero, their energies agreed within 0.13 meV per atom in nine of ten, but about one magnetic run in fifty ended in another state."}}, "run_times": {"relaxation_and_ground_state": ["The learned potential PET-MAD, first guess at the structure, which DFT may not use (10 atoms): 10 s on 4 vCPUs (Intel Xeon).", "r²SCAN+rVV10 single point, 2 runs (10 atoms): 21 s (96 k-points, light settings) and 34 s (30 k-points, spin-polarised) on 4 vCPUs (Intel Xeon).", "r²SCAN+rVV10 single point (10 atoms, 96 k-points, spin-polarised, light settings): 6 s on 16 vCPUs (AMD EPYC).", "r²SCAN+rVV10 relaxation, 2 runs (10 atoms): 11 s (288 k-points, 3 steps) and 13 s (120 k-points, 7 steps) on 16 vCPUs (AMD EPYC).", "r²SCAN+rVV10 single point with band energies (10 atoms, 144 k-points, bands at 205 k-points): 18 s on 16 vCPUs (Intel Xeon).", "r²SCAN+rVV10 single point with density of states (10 atoms, 64 k-points, 512-point k-mesh for the density of states): 13 s on 16 vCPUs (AMD EPYC).", "r²SCAN+rVV10+SOC single point with density of states (10 atoms, 64 k-points, 512-point k-mesh for the density of states): 29 s on 16 vCPUs (AMD EPYC).", "Together these used 28 vCPU-minutes."]}}